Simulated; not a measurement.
{"formula": "Fe4O5", "space_group": "Cmc2_1", "property": "relaxed structure and ground state", "method": {"name": "AM05", "program": "VASP 6.6.1", "in_general": "The crystal is relaxed with density functional theory in VASP, a plane-wave PAW code, using AM05, a GGA functional, with spin. DFT starts from a learned potential's guess (PET-MAD or PET-OMat) where that lies near the starting structure, and from the starting structure too where the guess goes far. A few collinear magnetic orders are tried wherever a moment survives, and the relaxation keeps the starting symmetry unless such an order lowers it. All this is at 0 K, for perfectly ordered crystals, without zero-point energy, spin–orbit coupling, a Hubbard U or long-range dispersion forces. VASP gives the energies, forces and stresses, and our own optimiser moves the atoms and the cell, with the stress corrected for the finite cutoff.", "caveats": ["The ground state's runs didn't search the filling of the open d or f shell, so a state of lower energy, perhaps with a gap, may have been missed."]}, "structure": {"cell": {"a": 2.768, "b": 9.826, "c": 12.514}, "sites": [["Fe", "4a", 0, 0.004, 0], ["Fe", "4a", 0, 0.237, 0.1302], ["Fe", "4a", 0, 0.2507, 0.8722], ["Fe", "4a", 0, 0.4917, 0.2507], ["O", "4a", 0, 0.1278, 0.3006], ["O", "4a", 0, 0.1536, 0.7157], ["O", "4a", 0, 0.3472, 0.0023], ["O", "4a", 0, 0.4002, 0.4001], ["O", "4a", 0, 0.4179, 0.6133]], "relaxed_in": "AM05", "starting_structure": "a measured one from the Crystallography Open Database", "before_relaxation": {"space_group": "Cmcm", "cell": {"a": 2.896, "b": 9.822, "c": 12.581}, "sites": [["Fe", "4a", 0, 0, 0], ["Fe", "4c", 0, 0.4925, 0.25], ["Fe", "8f", 0, 0.2657, 0.616], ["O", "4c", 0, 0.8236, 0.25], ["O", "8f", 0, 0.0894, 0.1423], ["O", "8f", 0, 0.354, 0.0374]]}}, "values": {"volume_Å3_per_atom": 9.46, "density_g_per_cm3": 5.92, "band_gap_eV": 0.0, "magnetic_order": "antiferromagnetic", "net_spin_moment_μB_per_formula_unit": 0.0, "largest_atomic_spin_moment_μB": 3.34}, "measured": ["Measured at an unlisted temperature, in space group Cmcm: a = 2.896 Å, b = 9.822 Å and c = 12.581 Å (Guignard and Crichton, Mineralogical Magazine 78, 361, 2014; COD 9017651). The relaxed volume is 4.9% smaller. The relaxed crystal is less symmetric than the measured one: its cell's shape differs by strains of up to 2.9%, and its atoms are displaced by up to 0.23 Å."], "notes_on_the_results": {"notes": ["Relaxed Fe₄O₅: space group Cmc2_1, 18 atoms in the primitive cell, 9.46 Å³ per atom, 5.92 g/cm³", "The crystal began in space group Cmcm with 18 atoms in the primitive cell, and lost some of that symmetry.", "Neighbours: Fe1 has 7 O (6 at 2.07 to 2.12 and 1 at 2.81 Å) and 3 Fe (2 at 2.77 and 1 at 2.81 Å) [1 more O at 3.11 Å]. Fe2 has 6 O (5 at 1.93 to 2.07 and 1 at 2.39 Å) and 3 Fe (2 at 2.77 and 1 at 2.81 Å) [FeO₆ octahedron, uneven bonds, angles 76 to 109°]. Fe3 and Fe4 have 6 O at 1.88 to 2.18 Å [FeO₆ octahedron, uneven bonds, angles 81 to 102°]. O1 has 6 Fe (4 at 2.02 to 2.04, 1 at 2.39 and 1 at 2.81 Å). O2, O4 and O5 have 5 Fe at 1.94 to 2.18 Å. O3 has 4 Fe (1 at 1.88, 1 at 1.93 and 2 at 2.07 Å).", "Elemental O couldn't be calculated in AM05, so there is no formation energy.", "Magnetism: antiferromagnetic, with no net moment. Spins are parallel out to 2.81 Å, and opposed in all of the Fe1–Fe3 pairs at 2.90 Å and in all of the Fe2–Fe4 pairs at 2.92 Å. The pairs that O bridges at over 140° are Fe–O–Fe at 3.95 Å (140°), all parallel; and Fe–O–Fe at 4.02 Å (151 to 160°) and 4.05 Å (171°), all opposed. The moments within atomic spheres, whose radii are about 0.4 of each atom's shortest bond and so grow with it, are Fe4 ±3.26, Fe1 ±3.34, Fe3 ±3.21, Fe2 ±3.19, O3 ±0.09, O4 ±0.04, O5 ±0.15 μB.", "This is the lowest state found from 71 collinear starts. On one structure from earlier in the search, far from the final one, rougher runs with fewer k-points give the states these energies in meV per Fe, by the share of Fe–Fe pairs that are opposed: this order (none at 2.77 Å, half at 2.86 Å, all at 2.94 Å, all at 3.15 Å, half at 3.98 Å and all at 4.04 Å), −207; none at 2.77 Å, half at 2.86 Å, all at 2.94 Å, none at 3.15 Å, half at 3.98 Å and all at 4.04 Å, −191; none at 2.77 Å, all at 2.86 Å, all at 2.94 Å, all at 3.15 Å, all at 3.98 Å and all at 4.04 Å, −189; none at 2.77 Å, none at 2.86 Å, all at 2.94 Å, none at 3.15 Å, none at 3.98 Å and all at 4.04 Å, −160; parallel, 0. With each relaxed and with the full k-points, this state lies 138 meV per Fe below parallel spins. The list leaves out further states, from −156 up.", "Band gap (AM05): none, so it is a metal. The density of states at the Fermi level, averaged over about 0.1 eV, is 0.41 per eV per atom."]}, "run_times": {"this_calculation": ["VASP, AM05 single point, 84 runs: from 77 s (18 atoms, 96 k-points, light settings) to 1.9 h (36 atoms, 48 k-points, spin-polarised, light settings) on 32 vCPUs, summing to 20 h.", "The learned potential PET-OMat, finite-difference Hessian to precondition DFT's relaxation, 16 runs: from 8 s to 21 s (both of those: 18 atoms) on 4 vCPUs, summing to 3.8 min.", "VASP, AM05 relaxation, 16 runs (spin-polarised): from 20 min (18 atoms, 120 k-points, 10 steps) to 4.4 h (18 atoms, 225 k-points, 21 steps) on 32 vCPUs, summing to 22 h.", "VASP, AM05 single point with band energies (18 atoms, 324 k-points, bands at 214 k-points, spin-polarised): 26 min on 32 vCPUs (AMD EPYC).", "Together these used 1330 vCPU-hours."]}}